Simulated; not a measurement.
{"formula": "NiPdZnGa", "space_group": "F-43m", "property": "relaxed structure and formation energy", "method": {"name": "r²SCAN", "program": "dft", "known_error": "On alloys and other crystals with few anions or none in our tests, it missed measured formation enthalpies by 0.05 eV per atom and volumes by 1.5% on average. Its competing phases and elements may have used any of our builds. Put on one zero, their energies agreed within 0.13 meV per atom in nine of ten, but about one magnetic run in fifty ended in another state."}, "notes": ["A learned potential took the relaxation's first steps, and DFT finished it. No distortion of lower symmetry was looked for, except any that an order of spins or orbitals brings, so the crystal may be unstable against one.", "The hull is built from a list of measured and predicted phases of these elements, in the same method. Most of those were relaxed by a learned potential and then loosely by DFT, which in a few left the potential's cell as it was.", "In our tests the cohesive energies of 22 transition metals missed by 0.4 eV per atom on average, and a compound carries its elements' errors in proportion.", "The states at the Fermi level are averaged over about 0.1 eV.", "Our list of phases has no other structure of this formula, so none was compared."], "values": {"formation_energy_eV_per_atom": -0.419, "energy_above_hull_meV_per_atom": 80, "cohesive_energy_eV_per_atom": 3.68, "band_gap_eV": 0.0, "states_at_fermi_level_per_eV_per_atom": 0.44, "unenhanced_sommerfeld_coefficient_mJ_per_K2_per_mol_of_atoms": 1.03, "density_g_per_cm3": 9.56, "volume_Å3_per_atom": 13.04, "magnetic_order": "none", "dimensions_of_bonding": 3, "is_polar": false, "nearest_neighbours_Å": {"Ni–Ga": 2.57, "Ni–Zn": 2.57, "Pd–Zn": 2.57}, "neighbours": {"Ni": "4 Zn at 2.57 Å, 4 Ga at 2.57 Å and 6 Pd at 2.97 Å", "Pd": "4 Zn at 2.57 Å, 4 Ga at 2.57 Å and 6 Ni at 2.97 Å", "Zn": "4 Pd at 2.57 Å, 4 Ni at 2.57 Å and 6 Ga at 2.97 Å", "Ga": "4 Ni at 2.57 Å, 4 Pd at 2.57 Å and 6 Zn at 2.97 Å"}, "lowest_mixture_of_other_formulas": [{"formula": "NiGa", "space_group": "P6/mmm", "share_of_atoms": 0.5, "formation_energy_eV_per_atom": -0.402, "structure_is_by_analogy": true}, {"formula": "PdZn", "space_group": "P4/mmm", "share_of_atoms": 0.5, "formation_energy_eV_per_atom": -0.596, "structure_is_from": "the Materials Project"}], "energy_above_that_mixture_meV_per_atom": 80}, "structure": {"cell": {"a": 5.932}, "sites": [["Ni", "4a", 0, 0, 0], ["Pd", "4b", 0.5, 0.5, 0.5], ["Zn", "4c", 0.25, 0.25, 0.25], ["Ga", "4d", 0.75, 0.75, 0.75]], "relaxed_in": "r²SCAN", "before_relaxation": {"source": "a calculated one from the Open Quantum Materials Database", "space_group": "F-43m", "cell": {"a": 6.005}, "sites": [["Ni", "4a", 0, 0, 0], ["Pd", "4b", 0.5, 0.5, 0.5], ["Zn", "4c", 0.25, 0.25, 0.25], ["Ga", "4d", 0.75, 0.75, 0.75]]}}, "notes_on_the_results": {"notes": ["The formation energy is relative to ferromagnetic fcc Ni, fcc Pd (ferromagnetic in r²SCAN, unlike the real metal; the moments lower that metal by about 10 meV per Pd atom), hcp Zn and α-Ga.", "The NiGa in the mixture lies 41 meV per atom below a measured form, which is in space group Pm-3m (COD 1523760).", "No lower state came from starting with parallel or opposed spins. The first, coarse run had moments, which died in the relaxation."]}, "run_times": {"relaxation_and_ground_state": ["The learned potential PET-OMat, first guess at the structure, which DFT may not use (4 atoms): 7 s on 4 vCPUs (AMD EPYC).", "r²SCAN single point, 8 runs: from 5 s (4 atoms, 6×6×6 k-mesh, spin-polarised) to 31 s (8 atoms, 432 k-points, spin-polarised, light settings) on 4 vCPUs (Intel Xeon), summing to 1.7 min.", "r²SCAN relaxation, 3 runs (4 atoms): from 13 s (9×9×9 k-mesh, spin-polarised, 5 steps) to 18 s (16×16×16 k-mesh, 4 steps) on 4 vCPUs (Intel Xeon), summing to 48 s.", "r²SCAN single point with band energies (4 atoms, 1,024 k-points, bands at 145 k-points): 10 s on 4 vCPUs (Intel Xeon).", "Together these used 11 vCPU-minutes."]}}